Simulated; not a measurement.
{"material": "amorphous Pr₀.₉Sc₀.₁O₁.₅ on monolayer MoS₂", "family": "amorphous insulators on monolayer channels", "design": {"channel": "MoS2", "host": "Pr", "guest": "Sc", "share": 0.1, "nitrogen": 0}, "what": "one cell of amorphous Pr₀.₉Sc₀.₁O₁.₅", "formula": "Pr34Sc4O57", "method": "Quenched from the melt with the learned potential PET-MAD, which also gave the vibrations, and relaxed with its cell in r²SCAN (our DFT code). The gap with vibrations is from one snapshot, so its difference from the gap at rest is noisy. A gap is at Γ. It passes over one filled level for every 20 anions, and up to as many empty ones that are spread over fewer than ten atoms. The optical permittivity is from r²SCAN in VASP.", "check_against_measurements": {"summary": "This method failed its check, against 20 barriers for holes by photoemission on MoS₂ and WS₂ of one or more layers. A change of insulator was 1.31 eV off (root mean square), where 0.5 was allowed and predicting no change gives 1.28. The values were 1.0 eV off, and the worst, one each of TiO₂ and ZnO, 2.5 eV. Three changes of channel on silica were 0.95 eV off, against 0.57. Six conduction edges by internal photoemission were from 0.4 eV too low to 1.4 eV too high. These figures are from before hydrogen was tethered to the anions in the melt. The channel's gap, which the barrier for electrons subtracts, is unchecked, as are the density, the permittivity and the bonds.", "properties": {}}, "known_limit": "Where our DFT code holds a lanthanide's 4f shell in the core, it uses pslibrary's PAW files with an added f projector. That projector was set by agreement with VASP, so a repeat in VASP isn't wholly independent.", "caveats": ["The learned potential treated Pr as La. DFT has Pr with its 4f shell in the core, so the edges leave out any 4f levels.", "By our own rule, a cell is partly crystallised if its cations' strongest Bragg peak is over half a perfect crystal's. Glassy ones have 0.15 to 0.4 of it, and some lie between.", "The hybrid's gaps of these glasses can miss those of real films by about 2 eV either way. Silica's is 9.9 eV against a measured 8.9 (Afanas'ev and Stesmans, 2000)."], "quench_ps": 13.8, "partly_crystallised": false, "density_g_cm3": 6.047, "optical_permittivity_zz": 4.194, "gap_ev": {"r2scan": 3.574, "hse06": 4.52, "dielectric_dependent_pbe0": 5.151, "dielectric_dependent_pbe0_with_vibrations": 4.982}, "cations": {"Pr": {"anions_around": 6.147, "median_bond_angstrom": 2.42}, "Sc": {"anions_around": 5.25, "median_bond_angstrom": 2.084}}, "largest_force_left_ev_angstrom": 0.062, "structure_from_learned_potential": {"lattice_angstrom": [[11.842, 0.0, 0.0], [0.0, 11.842, 0.0], [0.0, 0.0, 11.842]], "sites_fractional": [["O", 0.7322, 0.9214, 0.3695], ["O", 0.2613, 0.5475, 0.704], ["Sc", 0.4182, 0.7227, 0.2767], ["Pr", 0.9359, 0.8514, 0.9988], ["Pr", 0.1365, 0.8511, 0.7146], ["O", 0.9427, 0.7749, 0.7976], ["Pr", 0.2474, 0.6437, 0.0597], ["O", 0.3498, 0.5705, 0.2138], ["Pr", 0.1784, 0.1517, 0.2464], ["Pr", 0.655, 0.0514, 0.9483], ["Pr", 0.3061, 0.1251, 0.7366], ["Pr", 0.249, 0.8983, 0.4457], ["O", 0.0669, 0.0452, 0.0519], ["O", 0.3083, 0.7062, 0.4024], ["Pr", 0.6507, 0.2674, 0.2198], ["Sc", 0.6417, 0.5807, 0.6793], ["Pr", 0.6223, 0.7146, 0.948], ["O", 0.5779, 0.636, 0.2279], ["O", 0.3263, 0.0667, 0.3527], ["O", 0.21, 0.0093, 0.5986], ["O", 0.5676, 0.3827, 0.0602], ["Pr", 0.0894, 0.38, 0.0362], ["Pr", 0.9367, 0.5898, 0.8548], ["O", 0.4968, 0.0635, 0.8146], ["O", 0.9478, 0.3138, 0.874], ["Pr", 0.4692, 0.0034, 0.2248], ["O", 0.4539, 0.6023, 0.0049], ["O", 0.3377, 0.8256, 0.1683], ["Sc", 0.6521, 0.8139, 0.4794], ["O", 0.4233, 0.1876, 0.5868], ["O", 0.9188, 0.4861, 0.0271], ["Pr", 0.2323, 0.9395, 0.0274], ["Pr", 0.394, 0.2562, 0.4199], ["Pr", 0.9124, 0.5809, 0.1994], ["Pr", 0.8357, 0.3566, 0.6798], ["O", 0.6236, 0.9361, 0.5906], ["Pr", 0.4029, 0.2529, 0.0344], ["O", 0.8053, 0.6769, 0.347], ["O", 0.2602, 0.3251, 0.1621], ["Pr", 0.1508, 0.4027, 0.624], ["Pr", 0.3763, 0.623, 0.5657], ["Pr", 0.554, 0.262, 0.7151], ["Pr", 0.6981, 0.0982, 0.4714], ["O", 0.1182, 0.7773, 0.9845], ["O", 0.5462, 0.1383, 0.0979], ["O", 0.5289, 0.6805, 0.7734], ["O", 0.7099, 0.2448, 0.8282], ["O", 0.078, 0.0134, 0.3684], ["O", 0.1416, 0.2262, 0.715], ["O", 0.32, 0.0897, 0.1089], ["O", 0.0036, 0.0042, 0.7205], ["O", 0.6972, 0.2637, 0.5763], ["O", 0.8566, 0.0111, 0.9187], ["Pr", 0.7039, 0.8041, 0.2126], ["Pr", 0.3924, 0.5022, 0.8379], ["O", 0.8042, 0.7811, 0.5627], ["O", 0.7932, 0.434, 0.2666], ["Pr", 0.8227, 0.9133, 0.7069], ["O", 0.9892, 0.5146, 0.6825], ["O", 0.8738, 0.0245, 0.5337], ["O", 0.3875, 0.2986, 0.8424], ["O", 0.1063, 0.5432, 0.1571], ["Sc", 0.4962, 0.5092, 0.1541], ["O", 0.749, 0.5409, 0.8195], ["O", 0.1593, 0.2769, 0.4013], ["O", 0.6014, 0.89, 0.0701], ["O", 0.0662, 0.8011, 0.5274], ["O", 0.3294, 0.8115, 0.6298], ["O", 0.8906, 0.8949, 0.19], ["O", 0.7709, 0.1963, 0.0675], ["O", 0.7674, 0.5143, 0.5673], ["O", 0.5248, 0.8378, 0.3445], ["O", 0.8107, 0.179, 0.3207], ["O", 0.0165, 0.5167, 0.3841], ["Pr", 0.9005, 0.0965, 0.1622], ["Pr", 0.0154, 0.1269, 0.8653], ["O", 0.6645, 0.8708, 0.8346], ["O", 0.5251, 0.4053, 0.3028], ["O", 0.2147, 0.9882, 0.8435], ["Pr", 0.6631, 0.5279, 0.391], ["O", 0.806, 0.7056, 0.0471], ["Pr", 0.9257, 0.8882, 0.4], ["Pr", 0.9396, 0.3286, 0.364], ["Pr", 0.2103, 0.4711, 0.317], ["Pr", 0.7657, 0.363, 0.9681], ["O", 0.3031, 0.4448, 0.4897], ["O", 0.5281, 0.4611, 0.6841], ["O", 0.5507, 0.1517, 0.3431], ["O", 0.013, 0.2619, 0.1897], ["Pr", 0.0509, 0.115, 0.5521], ["O", 0.9692, 0.2998, 0.5575], ["O", 0.5793, 0.6609, 0.5283], ["Pr", 0.4964, 0.8822, 0.7238], ["Pr", 0.9318, 0.6316, 0.5294], ["O", 0.2164, 0.4921, 0.9434]]}, "structure_after_r2scan": {"lattice_angstrom": [[11.471, -0.051, 0.091], [-0.051, 11.779, 0.265], [0.091, 0.265, 11.962]], "sites_fractional": [["O", 0.726, 0.9207, 0.3739], ["O", 0.2528, 0.5381, 0.6974], ["Sc", 0.4052, 0.7273, 0.2695], ["Pr", 0.9141, 0.8346, 0.988], ["Pr", 0.144, 0.8456, 0.7237], ["O", 0.9548, 0.7569, 0.7982], ["Pr", 0.2361, 0.6499, 0.0595], ["O", 0.3409, 0.577, 0.215], ["Pr", 0.1866, 0.1531, 0.2523], ["Pr", 0.6577, 0.0557, 0.9474], ["Pr", 0.304, 0.1214, 0.7502], ["Pr", 0.2502, 0.8977, 0.4555], ["O", 0.0883, 0.1162, 0.0212], ["O", 0.2941, 0.7122, 0.398], ["Pr", 0.6604, 0.2699, 0.2171], ["Sc", 0.6487, 0.5877, 0.6801], ["Pr", 0.6067, 0.7241, 0.9656], ["O", 0.5719, 0.638, 0.2221], ["O", 0.3312, 0.0642, 0.3609], ["O", 0.2197, 0.006, 0.6138], ["O", 0.5714, 0.3923, 0.0588], ["Pr", 0.0843, 0.3738, 0.04], ["Pr", 0.9877, 0.5604, 0.8374], ["O", 0.5087, 0.0775, 0.8112], ["O", 0.9605, 0.3483, 0.8607], ["Pr", 0.4736, 0.0079, 0.2267], ["O", 0.436, 0.6019, 0.0025], ["O", 0.3262, 0.8295, 0.1553], ["Sc", 0.6364, 0.8142, 0.4836], ["O", 0.4086, 0.2037, 0.6042], ["O", 0.9142, 0.488, 0.0227], ["Pr", 0.2289, 0.9516, 0.0225], ["Pr", 0.3981, 0.2559, 0.4247], ["Pr", 0.9052, 0.5728, 0.1966], ["Pr", 0.8343, 0.3638, 0.67], ["O", 0.6093, 0.9339, 0.5912], ["Pr", 0.4099, 0.2564, 0.0382], ["O", 0.8078, 0.6747, 0.3441], ["O", 0.2723, 0.3336, 0.1592], ["Pr", 0.1562, 0.3858, 0.6097], ["Pr", 0.3693, 0.6202, 0.5568], ["Pr", 0.5565, 0.2645, 0.7175], ["Pr", 0.6947, 0.0955, 0.4739], ["O", 0.1085, 0.7955, 0.9984], ["O", 0.5606, 0.141, 0.0972], ["O", 0.5363, 0.6869, 0.7789], ["O", 0.7353, 0.2378, 0.8195], ["O", 0.0779, 0.0196, 0.3706], ["O", 0.1343, 0.2168, 0.7209], ["O", 0.3244, 0.0894, 0.1171], ["O", 0.0038, 0.9964, 0.7406], ["O", 0.6869, 0.2661, 0.5657], ["O", 0.8594, 0.0183, 0.963], ["Pr", 0.7024, 0.8057, 0.2202], ["Pr", 0.3824, 0.5046, 0.8356], ["O", 0.7876, 0.7639, 0.5667], ["O", 0.7883, 0.4268, 0.2758], ["Pr", 0.826, 0.889, 0.7003], ["O", 0.9992, 0.504, 0.6553], ["O", 0.872, 0.015, 0.5406], ["O", 0.3808, 0.3015, 0.8515], ["O", 0.1003, 0.538, 0.1559], ["Sc", 0.4878, 0.5082, 0.1587], ["O", 0.7698, 0.5249, 0.7971], ["O", 0.1759, 0.2705, 0.4085], ["O", 0.5942, 0.8913, 0.0738], ["O", 0.0598, 0.8075, 0.5326], ["O", 0.3302, 0.8028, 0.6262], ["O", 0.8981, 0.8951, 0.1866], ["O", 0.7907, 0.2211, 0.0634], ["O", 0.7644, 0.5137, 0.5572], ["O", 0.5171, 0.8353, 0.3413], ["O", 0.8124, 0.1651, 0.3158], ["O", 0.0149, 0.5069, 0.3814], ["Pr", 0.9111, 0.0985, 0.1489], ["Pr", 0.9783, 0.1522, 0.8585], ["O", 0.6787, 0.8758, 0.8446], ["O", 0.5209, 0.4017, 0.301], ["O", 0.2915, 0.932, 0.8416], ["Pr", 0.656, 0.5269, 0.3914], ["O", 0.784, 0.6998, 0.0648], ["Pr", 0.924, 0.8932, 0.3963], ["Pr", 0.9337, 0.3172, 0.3686], ["Pr", 0.2057, 0.463, 0.3121], ["Pr", 0.7597, 0.3835, 0.9529], ["O", 0.3123, 0.4453, 0.4801], ["O", 0.5318, 0.464, 0.7002], ["O", 0.5541, 0.1509, 0.3421], ["O", 0.0221, 0.268, 0.2046], ["Pr", 0.0525, 0.1025, 0.5627], ["O", 0.9705, 0.2831, 0.5575], ["O", 0.5697, 0.6533, 0.5243], ["Pr", 0.4837, 0.8821, 0.7372], ["Pr", 0.9342, 0.6285, 0.5169], ["O", 0.1811, 0.5189, 0.9282]]}, "run_times": ["r²SCAN and HSE06 on the channel in our DFT code, 2 runs (3 to 12 atoms): 8 to 30 s each on 16 vCPUs (AMD EPYC, Intel Xeon).", "melt, quench and vibrations of the glass with PET-MAD, 6 runs (95 atoms): 1,530 to 3,794 s each on 4 vCPUs (AMD EPYC).", "r²SCAN relaxation of the glass in our DFT code, 6 runs (95 atoms): 206 to 412 s each on 16 vCPUs (AMD EPYC).", "levels of the glass in our DFT code, once with HSE06 and twice with dielectric-dependent PBE0, 6 runs (95 atoms): 290 to 715 s each on 16 vCPUs (AMD EPYC, Intel Xeon).", "melt and quench of the film with PET-MAD, 16 runs (112 atoms): 1,298 to 3,862 s each on 4 vCPUs (AMD EPYC, Intel Xeon).", "relaxation of the sheet on the film with PET-MAD and D3, 16 runs (148 atoms): 189 to 588 s each on 4 vCPUs (AMD EPYC, Intel Xeon).", "r²SCAN+rVV10 relaxation of the stack in our DFT code, 16 runs (148 atoms): 79 to 340 s each on 16 vCPUs (AMD EPYC, Intel Xeon)."]}